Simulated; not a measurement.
{"formula": "BaZn(CO3)F2", "space_group": "P6_3/m", "property": "point defect", "of": {"defect": "Zn on Ba's site"}, "method": {"name": "r²SCAN supercell at one k-point, searched from several starting structures in PBEsol, corrected for its size, and set against HSE06's band edges", "program": "VASP 6.6.1, with our DFT code for the band edges and the permittivity, and pydefect 0.10.1 for the correction", "known_error": "This sort of defect wasn't checked systematically, but donors' levels deeper than 0.1 eV were 0.4 eV from measured ones on average, and anion vacancies' 0.6 eV; formation energies were 0.5 eV off for Schottky and Frenkel pairs, nearly all in halides, and a like calculation of neutral oxygen vacancies was 0.8 eV off."}, "notes": ["Charges from +2 to −2 were calculated, in a supercell of 64 atoms whose images lie 9.7 Å apart. There, at one mean-value k-point, away from Γ, VASP relaxed 17 defect structures with PBEsol, and then, with r²SCAN, the best at each charge that the defect held. A relaxation stops, often at its first step in the second functional, once it is predicted to gain under 4 meV more in the first or 8 meV in the second, and that gain is counted. One that runs out of steps may have up to 50 meV left. The size correction (after Kumagai and Oba) uses a static permittivity of 7.8 to 11.6 by axis.", "An electron that might trap itself beside it wasn't sought. Only the nearest neighbours are listed, so longer bonds may be left out.", "The remaining notes are on the crystal's structure and ground state.", "The gap in r²SCAN is typically 20 to 30% too narrow, by our tests."], "caution": "Some of these results are doubtful; see the notes after them.", "values": {"stable_charges": null, "transition_levels": null, "formation_energy_with_fermi_level_at_valence_band_top_eV": null, "formation_energy_with_fermi_level_in_mid_gap_eV": null}, "structure": {"cell": {"a": 4.853, "c": 9.812}, "sites": [["Ba", "2b", 0, 0, 0], ["Zn", "2c", "1/3", "2/3", 0.25], ["C", "2d", "2/3", "1/3", 0.25], ["O", "6h", 0.3777, 0.1036, 0.25], ["F", "4f", "1/3", "2/3", 0.0456]], "relaxed_in": "r²SCAN", "starting_structure": "a measured one from the Crystallography Open Database"}, "ground_state": {"method": "r²SCAN", "program": "our DFT code", "energy_above_hull_meV_per_atom": 0, "magnetic_order": "none"}, "notes_on_the_results": {"notes": ["The band edges are HSE06's, by our DFT code, 7.1 eV apart. Aligned by the mean electrostatic potential, HSE06's valence-band top lies 0.99 eV below r²SCAN's, and its conduction-band bottom 0.40 eV above r²SCAN's, whose gap is 5.76 eV with the supercell's settings. Unless it is said below, a deep level stays put while those edges move, so its depth changes by that edge's shift.", "The defect's levels aren't settled, since not every starting structure settled in the search for a distortion that traps a hole there.", "What follows is what came out all the same, and none of it is settled. As the Fermi level rises through the gap, the defect's charge goes from 0 to −1, then −2. (0/−1) lies 4.36 eV above the valence-band top and 2.78 eV below the conduction-band bottom. (−1/−2) lies 4.83 eV above the valence-band top and 2.32 eV below the conduction-band bottom.", "At a charge of 0, it has 3 F at 1.91 to 2.68 Å and 3 O at 2.09 to 2.77 Å, where Ba had 6 F at 2.84 Å and 6 O at 2.95 Å (of which 3 O are now 3.56 to 3.97 Å away and 3 F are now 3.34 to 3.73 Å away), and lies 1.0 Å off the site, and one F atom has moved 0.9 Å towards the defect's site. At a charge of −1, with one unpaired electron and 72% of the atoms' spin on one Zn, it has 3 F at 2.09 to 2.99 Å and 3 O at 2.48 to 3.11 Å, where Ba had 6 F at 2.84 Å and 6 O at 2.95 Å (of which 3 O are now 3.18 to 3.63 Å away and 3 F are now 3.24 to 3.79 Å away), and lies 0.8 Å off the site. At a charge of −2, it has 6 F at 3.09 Å, 6 O at 3.11 Å, 6 Zn at 3.69 Å and 5 C at 3.77 Å, where Ba had 6 F at 2.84 Å, 6 O at 2.95 Å, 6 Zn at 3.72 Å and 5 C at 3.72 Å.", "Formation energy, not settled: 2.27 eV with the Fermi level in mid-gap (2.27 eV at the valence-band top and −2.82 eV at the conduction-band bottom), under the conditions of growth that favour the defect most, with chemical potentials, counted from the elements at 0 K, of −0.97 eV for Zn and −5.88 eV for Ba, in equilibrium with solid ZnCO₃ from the Materials Project and solid Ba₂Zn₇F₁₈ from the Materials Project. Under the conditions that favour it least, it costs 0.69 eV more. Where the energy is below zero, the defect would form until it had moved the Fermi level.", "At a charge of −1 the defect can capture a hole from the valence-band top, which frees 4.36 eV. Its luminescence isn't settled, since its levels aren't, so these numbers are only for information. The atoms then move, by 8.7 amu^½ Å in mass-weighted distance, and give 1.68 eV to phonons, so the emission peaks at 2.68 eV. Of that relaxation, 0.55 eV is the correction for the cell's size, mostly for the ions' polarisation beyond it. The motion and its forces are only those within the cell. By the forces that set off that motion, the phonons' mean energy is 44 meV, and so the Huang–Rhys factor is 38. That makes the band 0.64 eV wide at half its height in the cold, and 0.77 eV at 300 K. The two states' parabolas cross 1.1 eV up, which is the classical barrier to capture without light. Any error in HSE06's gap passes into these energies.", "Not every starting structure settled in the search for a distortion that traps a hole at a charge of 0, so a lower state at a charge of +1 may have been missed.", "These further numbers aren't settled. At a charge of +1 the search for a trapped hole found one that is bound by 1.39 eV, but without the hole that structure relaxes in PBEsol to 0.28 eV below the counted one at 0. The distortion that traps the hole costs 0.83 eV, so that its light would peak at 4.93 eV."]}, "run_times": {"this_property": ["Our DFT code, r²SCAN single point (16 atoms, 75 k-points): 8 s on 4 vCPUs (AMD EPYC).", "Our DFT code, HSE06 single point with band energies (16 atoms, 32 k-points, bands at 1 k-point): 26 s on 16 vCPUs (AMD EPYC).", "Our DFT code, r²SCAN single point with band energies (16 atoms, 108 k-points, bands at 4 k-points): 12 s on 4 vCPUs (AMD EPYC).", "Our DFT code, r²SCAN DFPT Γ-point phonons, permittivity and Born charges with their ground state (16 atoms, 75 k-points, further k-points of its own for the field's response): 21 s on 16 vCPUs (AMD EPYC).", "pydefect, finite-size charge corrections, 23 runs: 2 to 3 s each on 4 vCPUs, summing to 57 s.", "Its runs, timed or not, include those on the perfect crystal, and any on an element, but not those behind its hull of competing phases."]}}